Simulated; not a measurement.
{"formula": "K3NdBi2Se6", "space_group": "C2/m", "property": "band gap", "method": {"name": "HSE06, without phonons or spin–orbit coupling, but for the values that name the coupling", "program": "Our DFT code (and our DFT code for the ground state's spin–orbit coupling)", "known_error": "In our tests on 56 compounds of Tl, Pb or Bi, HSE06 without spin–orbit coupling missed the measured gap by 0.5 eV on average, and was usually too wide."}, "notes": ["Real 4f levels can lie within the gap, and absorb light below it.", "In our tests on 16 gaps under 4 eV, HSE06 with the coupling was 0.2 eV narrower than measured on average, and it can be 1 eV narrower in an ionic crystal.", "Coordinates of k are in the reciprocal axes of the conventional cell.", "The remaining notes are on the crystal's structure and ground state.", "Nd is calculated as trivalent, with its 4f electrons held in the core, so their moment and levels are left out. Its PAW file is pslibrary's, regenerated with an added f projector that was set by agreement with VASP."], "values": {"band_gap_eV": 2.61, "gap_type": "indirect", "valence_top_at": "zone-boundary point k = (0, 1, 0)", "conduction_bottom_at": "zone-boundary point k = (0, 0, 0.5)", "least_direct_gap_eV": 2.68, "least_direct_gap_at": "zone-boundary point k = (0, 0, 0.5)", "band_gap_with_spin_orbit_eV": 2.0, "least_direct_gap_with_spin_orbit_eV": 2.08}, "structure": {"cell": {"a": 7.417, "b": 12.848, "c": 7.985, "beta": 108.03}, "sites": [["K", "2a", 0, 0, 0], ["K", "4g", 0, 0.3325, 0], ["Nd", "2d", 0, 0.5, 0.5], ["Bi", "4h", 0, 0.1666, 0.5], ["Se", "4i", 0.2368, 0, 0.7154], ["Se", "8j", 0.239, 0.3325, 0.715]], "relaxed_in": "r²SCAN+rVV10", "starting_structure": "a calculated one from the Alexandria database"}, "ground_state": {"method": "r²SCAN+rVV10", "program": "Our DFT code, and our DFT code for spin–orbit coupling", "energy_above_hull_meV_per_atom": 0, "band_gap_eV": 2.32, "band_gap_with_spin_orbit_eV": 1.71, "magnetic_order_without_4f_moments": "none"}, "notes_on_the_results": {"notes": ["The gap with spin–orbit coupling is HSE06's, less the 0.61 eV that the coupling takes from the gap in r²SCAN+rVV10 on this structure. That is only an estimate. The least direct gap with it is estimated in the same way. HSE06 itself wasn't run with the coupling, which the build that ran it can't add with 4f electrons in the core.", "The remaining notes are on the crystal's structure and ground state.", "The earlier builds can't add it with PAW files that hold 4f electrons in the core. The two runs' gaps are 1.71 eV with the coupling and 2.33 eV without it, and the gap that is given adds that change to the ground state's own."]}, "run_times": {"this_property": ["Our DFT code, HSE06 single point with band energies (12 atoms, 3×3×3 k-mesh, bands at 6 k-points): 2.1 min on 16 vCPUs (Intel Xeon)."]}}